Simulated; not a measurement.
{"formula": "CoMn4O8", "space_group": "C2/m", "property": "relaxed structure and formation energy", "method": {"name": "r²SCAN", "program": "dft", "known_error": "On oxides and halides in our tests, it missed measured formation enthalpies by 0.07 eV per atom and volumes by 1% on average. Its competing phases and elements may have used any of our builds. Put on one zero, their energies agreed within 0.13 meV per atom in nine of ten, but about one magnetic run in fifty ended in another state."}, "notes": ["A learned potential took the relaxation's first steps, and DFT finished it. No distortion of lower symmetry was looked for, except any that an order of spins or orbitals brings, so the crystal may be unstable against one.", "The hull is built from a list of measured and predicted phases of these elements, in the same method. Most of those were relaxed by a learned potential and then loosely by DFT, which in a few left the potential's cell as it was.", "In our tests the cohesive energies of 22 transition metals missed by 0.4 eV per atom on average, and a compound carries its elements' errors in proportion.", "The states at the Fermi level are averaged over about 0.1 eV.", "A label such as Mn1 counts that element's sites, in the structure's order.", "Our list of phases has no other structure of this formula, so none was compared.", "A non-collinear magnetic order, of which none was calculated, may be lower.", "Without a U, r²SCAN can turn an insulating oxide or halide with moments into a metal.", "r²SCAN can give a metal moments that are too large, or that the real one lacks, and can choose the wrong order."], "values": {"formation_energy_eV_per_atom": -1.862, "energy_above_hull_meV_per_atom": 76, "cohesive_energy_eV_per_atom": 4.97, "band_gap_eV": 0.0, "states_at_fermi_level_per_eV_per_atom": 0.09, "unenhanced_sommerfeld_coefficient_mJ_per_K2_per_mol_of_atoms": 0.21, "density_g_per_cm3": 4.8, "volume_Å3_per_atom": 10.82, "magnetic_order": "ferrimagnetic", "kind_of_order_is_decided_in_this_method": true, "net_moment_μB_per_formula_unit": 3.0, "dimensions_of_bonding": 3, "is_polar": false, "nearest_neighbours_Å": {"Mn–O": 1.9, "Co–O": 1.91}, "neighbours": {"Co": "6 O (4 at 1.91 and 2 at 1.92 Å) [CoO₆ octahedron, angles 82 to 98°]", "Mn1": "6 O (2 at 1.99 and 4 at 2.06 Å) [MnO₆ octahedron, angles 83 to 97°]", "Mn2": "6 O (4 at 2.07 and 2 at 2.22 Å) [MnO₆ octahedron, angles 78 to 102°]", "Mn3": "6 O (4 at 1.90 and 2 at 1.92 Å) [MnO₆ octahedron, angles 82 to 98°]", "O1": "2 Mn at 1.90 Å and 1 Co at 1.92 Å", "O2": "4 Mn (2 at 1.92, 1 at 1.99 and 1 at 2.22 Å)", "O3": "3 Mn (1 at 1.90, 1 at 2.06 and 1 at 2.07 Å) and 1 Co at 1.91 Å"}, "shortest_distances_of_other_pairs_Å": {"Co–Mn": 2.86, "Mn–Mn": 2.86}, "lowest_mixture_of_other_formulas": [{"formula": "Mn5O8", "space_group": "C2/m", "share_of_atoms": 0.5, "formation_energy_eV_per_atom": -2.068, "structure_is_from": "the Materials Project"}, {"formula": "Co2Mn3O8", "space_group": "Pmn2_1", "share_of_atoms": 0.5, "formation_energy_eV_per_atom": -1.808, "structure_is_from": "the Materials Project"}], "energy_above_that_mixture_meV_per_atom": 76}, "structure": {"cell": {"a": 9.891, "b": 5.746, "c": 5.853, "beta": 122.23}, "sites": [["Co", "2a", 0, 0, 0], ["Mn", "2b", 0, 0.5, 0], ["Mn", "2c", 0, 0, 0.5], ["Mn", "4e", 0.25, 0.25, 0], ["O", "4i", 0.229, 0, 0.1922], ["O", "4i", 0.2622, 0, 0.7946], ["O", "8j", 0.0237, 0.2324, 0.7898]], "relaxed_in": "r²SCAN", "before_relaxation": {"source": "a calculated one from the Alexandria database", "space_group": "C2/m", "cell": {"a": 10.268, "b": 5.789, "c": 6.044, "beta": 121.83}, "sites": [["Co", "2a", 0, 0, 0], ["Mn", "2b", 0, 0.5, 0], ["Mn", "2c", 0, 0, 0.5], ["Mn", "4e", 0.25, 0.25, 0], ["O", "4i", 0.2245, 0, 0.1891], ["O", "4i", 0.2473, 0, 0.7853], ["O", "8j", 0.0266, 0.2423, 0.8042]]}}, "notes_on_the_results": {"notes": ["In r²SCAN+U the crystal comes out ferromagnetic instead.", "Through its 6 O, Co shares edges with 8 Mn. Through their 6 O, Mn1 and Mn2 each share edges with 2 Co and 4 Mn, and corners with 6 Mn (Mn–O–Mn 166 to 170°). Through its 6 O, Mn3 shares edges with 2 Co and 6 Mn.", "The formation energy is relative to ferromagnetic fcc Co (lower in r²SCAN than its usual form), antiferromagnetic δ-Mn (lower in r²SCAN than its usual form) and O₂ molecules.", "It has no gap, as the valence and conduction bands overlap, by at least 0.40 eV."]}, "run_times": {"relaxation_and_ground_state": ["The learned potential PET-OMat, first guess at the structure, which DFT may not use (13 atoms): 8 s on 4 vCPUs (Intel Xeon).", "r²SCAN single point (13 atoms, 4×4×4 k-mesh, spin-polarised): 44 s on 4 vCPUs (Intel Xeon).", "r²SCAN single point, 37 runs (spin-polarised): from 5 s (13 atoms, 216 k-points, light settings) to 60 s (26 atoms, 90 k-points, light settings) on 16 vCPUs, summing to 9.1 min.", "r²SCAN relaxation, 9 runs (spin-polarised): from 10 s (13 atoms, 120 k-points, 9 steps) to 81 s (26 atoms, 150 k-points, 8 steps) on 16 vCPUs, summing to 5.2 min.", "r²SCAN single point (13 atoms, 180 k-points, spin-polarised, light settings): 12 s on 16 vCPUs (AMD EPYC).", "r²SCAN single point with band energies, 5 runs (13 atoms, 675 k-points, spin-polarised): from 16 s (bands at 65 k-points) to 23 s (bands at 434 k-points) on 16 vCPUs (AMD EPYC), summing to 98 s.", "Together these used 4.4 vCPU-hours."]}}